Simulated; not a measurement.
{"formula": "Bi2O2Se", "space_group": "I4/mmm", "property": "the band gap in LAK, TASK, mTASK or HLE17, semilocal stand-ins for a hybrid", "method": {"name": "a meta-GGA made for gaps, starting from the crystal as relaxed in r²SCAN", "program": "VASP 6.6.1", "settings": {"functional": "HLE17"}, "run_in": "HLE17", "in_general": "Each meta-GGA is self-consistent on the ground state's structure and magnetic order, without spin–orbit coupling. In our tests against measured gaps, mean errors for s–p semiconductors and wide-gap insulators were: TASK +0.1 and −0.5 eV, mTASK +0.4 and +0.5, LAK −0.2 and −2.4, HLE17 −0.3 and −1.7, and r²SCAN −0.6 and −2.5. All were low for oxides with empty d shells, and TASK averaged −0.7 in oxides and fluorides. VASP gives the levels, and our own scripts find the band edges. Any check in GPAW calls Libxc through a wrapper of our own for LAK and HLE17, and makes some of its PAW files afresh.", "caveats": ["HLE17's authors scaled its exchange and correlation empirically, partly to match semiconductors' measured band gaps, and this crystal may have been among those used."]}, "structure": {"cell": {"a": 3.893, "c": 12.287}, "sites": [["Bi", "4e", 0, 0, 0.3524], ["O", "4d", 0, 0.5, 0.25], ["Se", "2a", 0, 0, 0]], "relaxed_in": "r²SCAN", "starting_structure": "a calculated one from the Materials Project"}, "values": {"band_gap_in_HLE17_in_eV": 0.83, "excess_of_the_least_direct_gap_over_the_band_gap_in_HLE17_in_eV": 0.83}, "notes_on_the_results": {"notes": ["Band gap in HLE17, by VASP, on the structure that r²SCAN gave: 0.83 eV, indirect, from the zone-boundary point k = (0.5, 0, 0.5) to Γ. The least direct gap is 1.66 eV, at Γ. Here k is in the reciprocal axes of the conventional cell.", "Band gap in r²SCAN itself, by our DFT code in the ground state: 0.84 eV, indirect, from the zone-boundary point k = (0.5, 0, 0.5) to Γ."]}, "run_times": {"this_calculation": ["VASP, HLE17 ground state and band-edge search (5 atoms, 243 k-points): 79 s on 16 vCPUs (AMD EPYC)."]}}